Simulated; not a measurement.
{"formula": "V6NiPt", "space_group": "Pm-3", "property": "Bader charges", "method": {"name": "r²SCAN, with Bader's analysis of the density", "program": "our DFT code", "known_error": "In our tests on over 100 crystals, our DFT code's and VASP's mean charges of an element differed by 0.01 e in the median, and by about 0.3 e at most, in perchlorates, where our DFT code's match a calculation with all the electrons."}, "notes": ["A Bader charge is not an oxidation state: in a salt it's usually smaller, and in an alloy it also counts how the atoms share the space.", "Our own script averages the atoms' charges, and gives any maximum of the density on a bond between two like atoms of a non-metal or metalloid to those atoms.", "Electrons between the atoms, as in an electride, count as an atom's unless the density has a maximum there.", "The values leave out spin–orbit coupling."], "caution": "The crystal's structure or ground state is in some doubt; see the notes after the results.", "structure": {"cell": {"a": 4.722}, "sites": [["V", "6f", 0.245, 0, 0.5], ["Ni", "1a", 0, 0, 0], ["Pt", "1b", 0.5, 0.5, 0.5]], "relaxed_in": "r²SCAN", "starting_structure": "a calculated one from the Open Quantum Materials Database"}, "values": {"mean_charges_e": {"V": 0.63, "Ni": -1.44, "Pt": -2.35}, "mean_basin_volumes_Å3": {"V": 11.2, "Ni": 16.2, "Pt": 22.0}}, "ground_state": {"method": "r²SCAN", "program": "our DFT code", "energy_above_hull_meV_per_atom": 21, "magnetic_order": "antiferromagnetic"}, "notes_on_the_results": {"notes": ["The remaining notes are on the crystal's structure and ground state.", "DFT often gives a metal weak moments that the real one lacks, so this one's may not be real."]}, "run_times": {"this_property": ["Our DFT code, r²SCAN single point with Bader charges (8 atoms, 896 k-points, spin-polarised): 91 s on 16 vCPUs (AMD EPYC)."]}}